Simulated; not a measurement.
{"formula": "BaLaCuTe2Se", "space_group": "Cmcm", "property": "Seebeck coefficient against doping and temperature", "of": {"carriers": "holes"}, "method": {"name": "Boltzmann equation at a constant relaxation time, on r²SCAN's bands with spin–orbit coupling and without rVV10", "program": "The DFT code and BoltzTraP2 26.3.1", "known_error": "In our tests on 18 doped crystals with gaps under 1 eV in r²SCAN, it missed 76 measured coefficients by 24 μV/K in the median, and nine in ten by under 100. Our checks add no k-points between the lines that a note describes, so a value can occasionally be off by several times what they show, above all where many bands cross near an edge, as in a supercell."}, "notes": ["Each mass is that of one parabolic band with as many holes and the same conductivity or Seebeck coefficient. Those are of the holes alone, and count the undoped crystal's own among them.", "The values without an axis are for grains of all orientations side by side.", "While one sign of carrier conducts, the coefficient depends on how the relaxation time changes with energy, and not on its length. The second set of values has scattering in proportion to the density of states, which in doped crystals missed measurements by more, nearly always falling short, and sometimes had the wrong sign.", "The highest power factor is sought among the dopings of 10¹⁷ to 10²¹ per cm³ that give the coefficient the carriers' own sign, and leave the Fermi level within 0.5 eV of the gap.", "Doping only moves the Fermi level in the static crystal's bands, which is crude at 10²¹ per cm³. Phonon drag and polarons are left out, and whether the crystal can be so doped or so heated isn't calculated.", "The remaining notes are on the crystal's structure and ground state.", "r²SCAN+rVV10 puts Cu's and Ag's filled d levels too high, so such a compound's gap is typically 0.6 to 1.1 eV too narrow, and can close.", "With spin–orbit coupling a gap in r²SCAN+rVV10 is usually too narrow, so it needn't be nearer the real one than the gap without."], "caution": "Some of these results are doubtful; see the notes after them.", "values": {"net_doping_per_cm3": [1e+18, 1e+19, 1e+20, 1e+21], "seebeck_coefficient_microvolt_per_K": {"300 K": [461, 272, 127, 37], "600 K": [587, 391, 210, 79], "900 K": [510, 459, 270, 115]}, "seebeck_coefficient_with_scattering_by_density_of_states_microvolt_per_K": {"300 K": [373, 185, 56, 0], "600 K": [491, 296, 125, 10], "900 K": [270, 362, 180, 32]}, "seebeck_coefficient_by_axis_microvolt_per_K": {"a": {"300 K": [448, 259, 119, 37], "600 K": [580, 384, 206, 76], "900 K": [496, 455, 267, 112]}, "b": {"300 K": [477, 288, 137, 39], "600 K": [601, 404, 220, 77], "900 K": [551, 465, 274, 107]}, "c": {"300 K": [473, 284, 126, 28], "600 K": [580, 383, 196, 97], "900 K": [449, 458, 272, 149]}}, "conductivity_over_relaxation_time_1e18_per_ohm_m_s": {"300 K": [0.041, 0.39, 3.3, 22], "600 K": [0.031, 0.31, 2.9, 20], "900 K": [0.029, 0.25, 2.4, 17]}, "conductivity_over_relaxation_time_by_axis_1e18_per_ohm_m_s": {"a": {"300 K": [0.066, 0.63, 4.8, 32], "600 K": [0.047, 0.46, 4.2, 29], "900 K": [0.043, 0.36, 3.4, 25]}, "b": {"300 K": [0.039, 0.38, 3.6, 27], "600 K": [0.034, 0.34, 3.3, 24], "900 K": [0.033, 0.28, 2.7, 21]}, "c": {"300 K": [0.016, 0.16, 1.5, 5.9], "600 K": [0.013, 0.13, 1.2, 6.5], "900 K": [0.012, 0.1, 0.94, 6.7]}}, "undoped_seebeck_coefficient_microvolt_per_K": {"600 K": -194, "900 K": -188}, "undoped_seebeck_coefficient_with_scattering_by_density_of_states_microvolt_per_K": {"600 K": -482, "900 K": -414}, "undoped_seebeck_coefficient_by_axis_microvolt_per_K": {"a": {"600 K": -212, "900 K": -215}, "b": {"600 K": -63, "900 K": -77}, "c": {"600 K": -367, "900 K": -308}}, "undoped_conductivity_over_relaxation_time_1e18_per_ohm_m_s": {"600 K": 0.00049, "900 K": 0.018}, "undoped_conductivity_over_relaxation_time_by_axis_1e18_per_ohm_m_s": {"a": {"600 K": 0.00075, "900 K": 0.028}, "b": {"600 K": 0.00046, "900 K": 0.017}, "c": {"600 K": 0.00026, "900 K": 0.0098}}, "undoped_carriers_of_each_sign_per_cm3": {"600 K": 6000000000000000.0, "900 K": 2.5e+17}, "fermi_level_below_the_valence_band_top_eV": {"300 K": [-0.07, -0.01, 0.08, 0.28], "600 K": [-0.21, -0.09, 0.04, 0.26], "900 K": [-0.39, -0.21, -0.02, 0.22]}, "conductivity_mass_in_electron_masses": {"300 K": [0.7, 0.72, 0.85, 1.3], "600 K": [0.9, 0.91, 0.98, 1.4], "900 K": [1.1, 1.1, 1.2, 1.6]}, "seebeck_mass_in_electron_masses": {"300 K": [0.78, 0.81, 1.0, 1.2], "600 K": [1.0, 1.0, 1.1, 1.4], "900 K": [1.2, 1.2, 1.2, 1.4]}, "highest_power_factor_over_relaxation_time_1e10_W_per_m_K2_s": {"300 K": 5.5, "600 K": 15, "900 K": 24}, "doping_at_that_power_factor_per_cm3": {"300 K": 2e+20, "600 K": 3e+20, "900 K": 5e+20}, "seebeck_coefficient_at_that_power_factor_microvolt_per_K": {"300 K": 106, "600 K": 139, "900 K": 152}, "gap_of_these_bands_eV": 0.92}, "structure": {"cell": {"a": 4.448, "b": 14.692, "c": 11.268}, "sites": [["Ba", "4c", 0, 0.272, 0.25], ["La", "4a", 0, 0, 0], ["Cu", "4c", 0, 0.5324, 0.25], ["Te", "8f", 0, 0.3542, 0.5698], ["Se", "4c", 0, 0.9379, 0.25]], "relaxed_in": "r²SCAN+rVV10", "starting_structure": "a calculated one from the Open Quantum Materials Database"}, "ground_state": {"method": "r²SCAN+rVV10", "program": "dft", "energy_above_hull_meV_per_atom": 7, "magnetic_order": "none"}, "notes_on_the_results": {"notes": ["The undoped crystal's own electrons and holes change the coefficient by 10 μV/K or more up to 10¹⁸ per cm³ at 900 K, and the second set's often at heavier doping and lower temperature too. Those values hang on the gap, and on giving electrons and holes the same relaxation time. r²SCAN usually makes a gap too narrow. HSE06 gives these bands a gap of 1.22 eV.", "The bands have a gap of 0.92 eV, against a gap of 1.05 eV without spin–orbit coupling. r²SCAN puts empty f bands too low and filled ones too high, so these results would be unreliable if the narrow f bands of La lay near a band edge, which this calculation doesn't tell.", "Within 0.3 eV of their top, the valence bands have maxima at Γ (one valley), at Γ (one valley, 0.07 eV lower) and at a point near k = (0, 0, 0.22) (2 valleys, 0.28 eV lower). Here k is in the reciprocal axes of the conventional cell. Valleys with a barrier of under 15 meV between them count as one. Where two bands cross, the interpolation can make the crossing look like a valley.", "The sums count the calculated bands' states within 1.2 eV of the band edges, with BoltzTraP2's limit on the Fermi function's argument (fd._FD_XMAX) set to 60. For the second set, our script finds the mean squared velocity at each energy in bins of 0.005 meV, on up to eight randomly shifted k-meshes.", "BoltzTraP2 interpolated the bands from 288 k-points that symmetry leaves distinct, and misses further points near the edges by about 1 meV. The crystal's lattice planes lie up to 11.3 Å apart, so each k-point near a band edge was put on a line of 12 across the zone, at right angles to those planes. As a check, the sums were repeated with lines of half as many, and with a Fourier series that is smoother from one line to the next, each time with other random shifts. That changes the given tables of Seebeck coefficients and conductivities by 2% or less, with a coefficient's size taken as at least 86 μV/K and at most 500.", "The undoped values hang on the gap, and the coefficient above all on the assumption that electrons and holes have the same relaxation time. At 600 K they hold only for a perfect crystal, since a real one's defects can outnumber so few carriers. At 300 K so few carriers cross the gap that they aren't given."]}, "run_times": {"this_property": ["r²SCAN single point, 2 runs (12 atoms): 14 s (24 k-points) and 28 s (120 k-points) on 4 vCPUs (AMD EPYC).", "r²SCAN single point with band energies (12 atoms, 24 k-points, bands at 62 k-points): 13 s on 16 vCPUs (AMD EPYC).", "r²SCAN single point with band energies, 2 runs (12 atoms, 24 k-points): 17 s (bands at 7 k-points) and 23 s (bands at 23 k-points) on 4 vCPUs (AMD EPYC).", "r²SCAN+SOC single point with band energies, 3 runs (12 atoms, 24 k-points): from 26 s (bands at 28 k-points) to 55 s (bands at 83 k-points) on 16 vCPUs (AMD EPYC), summing to 1.9 min.", "r²SCAN+SOC single point with band energies (12 atoms, 24 k-points, bands at 167 k-points): 2.1 min on 16 vCPUs (Intel Xeon).", "BoltzTraP2, band interpolation and Boltzmann transport, 3 runs (12 atoms, 12 bands): from 10 s to 13 s (both of those: 288 irreducible k-points) on 4 vCPUs (Intel Xeon), summing to 33 s.", "BoltzTraP2, band interpolation and search for valleys (12 atoms, 12 bands, 127 irreducible k-points): 2 s on 4 vCPUs (Intel Xeon).", "Together these used 75 vCPU-minutes."]}}